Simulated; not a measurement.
{"what": "Modifying a surface, as before an etch: added Br, on bare Ge(100), with buckled dimers (p(2×2))", "coverage": "10 Br atoms in the cell, which is 7.8 per nm², or 5/4 for each (1×1) cell of the unreconstructed face", "series": "The coverage changes, through 2, 4, 6, 8, 10, 12 and 16 in the cell.", "method": "Plane-wave PAW DFT in our DFT code, with a smooth cutoff centred on 570 eV, a Γ-centred 3×3 mesh, a dipole correction, and Gaussian smearing of 0.02 eV, extrapolated to zero. Slabs and gases were relaxed in r²SCAN+rVV10. RPBE, rev-vdW-DF2 and HSE06 are single points on the r²SCAN+rVV10 structures and lattice, and of those only rev-vdW-DF2 has dispersion. The cell keeps the untreated lattice, so a modified layer can be strained. Energies have no zero-point, thermal or spin–orbit terms, and none is a barrier. Each slab's energy had a search for lower electronic states, spin-polarised ones included (a lighter one in HSE06). Each gas is the lowest of a few shapes, in each functional's own lowest spin, which needn't be the measured ground state.", "starting_surface": "Ge₅₆H₁₆, over 128.0 Å². The slab was cut from the bulk crystal, with 7 atomic layers and an H-capped back. The lowest 2 layers and their H are held. The p(2×2) buckling stands in for the real face's closely related c(4×2).", "search": "Basin hopping with short anneals, on the learned potentials PET-MAD-XS and PET-MAD-S (1.6), which have no spin, tried 7,862 structures, with the added atoms on the surface, in its bonds and beneath it. From the lowest, 200 more were tried on another learned potential. The lowest structures on like materials and with other added elements were also tried here, first on a learned potential. The surface's own atoms could move, but none was added or lost. A structure didn't count if a molecule had come off, if two like added atoms had bonded, if one lay among the held atoms, or if it stood over 6 Å above the starting top. DFT calculated 20 of them and relaxed 19, with PET-MAD-S choosing the optimiser's steps. The lowest in this cell needn't be the real surface's form, nor one that it can reach.", "known_errors": "This kind's check against measurements passed for structures, and missed for energies and levels. In r²SCAN+rVV10, 25 bond lengths of adatoms on metals, Si and Ge were off by a mean 1.3% (0.03 Å), and the commonest site was right in all 30 layers, though for I on Ni(100) the lowest structure was a rebuilt one, and not the measured overlayer. It overbound H, O, Cl and I on metals by a mean 12% of the bond to the free atom (0.41 eV in 14 cases, against a mark of 8%), and by 28% in the four with a halogen. On those 14, rev-vdW-DF2 erred by 12% and RPBE by 5%. They take the lowest calculated coverage, which can be below the measured one. In r²SCAN+rVV10, eight changes of a work function, ionisation energy or electron affinity were off by a mean 38% (0.51 eV, against a mark of 25%), and 11 of 12 measured signs were right. The largest error was 87% (2.6 eV), for O on diamond, where the search found a rebuilt layer that the real surface needn't have. No binding energy was checked on a semiconductor. Against nine measured enthalpies of reactions among main-group gases, the bare electronic energies were off by a mean 2% (0.16 eV) in r²SCAN+rVV10, 8% in RPBE, 5% in rev-vdW-DF2 and 2% in HSE06. Against four of tungsten's fluorides, which also lack spin–orbit coupling, r²SCAN+rVV10 overbound by a mean 7% (0.9 eV). Removal energies haven't been checked against measurements, and aren't etch rates. They can jump by several eV between coverages, with how well the hole heals. Of about 1,600 whose remaining atoms another calculation also reached, a fifth were over 10% lower with the rest in its lowest known form. RPBE's removal energies can be far below the others'. In one test each on Si, TiN and HfO₂, relaxing the slabs in RPBE at its own volume raised them by 1, 5 and 19% (up to 0.65 eV), which closed under a fifth of that difference. A second search, twice as hard and from another seed, ended over 0.05 eV a cell above or below the first in 3 of 78 plain overlayers, and in 33 of 76 rebuilt layers. Those 33 differed by a median 3% of the mean reaction energy (0.04 eV), and four by over 10%. On the same structures and one k-point, VASP differed from our DFT code by a mean 0.7% in both 173 reaction energies (0.01 eV) and 100 removal energies (0.03 eV). Lower structures can still have been missed. A rebuilt layer's shift of levels depends on the structure that its search ended in, which all the methods share. In 76 such layers a second search moved it by a mean 22% (0.24 eV) in r²SCAN+rVV10, and by up to 2 eV, with a change of sign. It moved 78 plain overlayers' shifts by a mean 4%, and seven of those by 0.05 to 0.5 eV.", "lowest_structure_in_r²SCAN+rVV10": "Back bonds broken in the cell: 3. Added atoms that lie beneath a neighbour: 0. Atoms other than H, N, O, S and halogens that lie over 1.2 Å from the starting places that they best match: 2 Ge (up to 2.8 Å; 1 lifted by over 1.5 Å, and at most 2.4). New bonds among the surface's own atoms: 2 Ge–Ge.", "reaction_energies_eV (negative is downhill)": [{"reaction": "1/2 Br₂(g) → Br(surface)", "mean_from_the_starting_surface": {"r²SCAN+rVV10": -1.69, "RPBE": -1.15, "rev-vdW-DF2": -1.48, "HSE06": -1.44}, "methods_on_its_sign": "they agree", "mean_from_8_to_10_in_the_cell": {"r²SCAN+rVV10": -0.5, "RPBE": -0.05, "rev-vdW-DF2": -0.56, "HSE06": -0.14}}, {"reaction": "Br(g) → Br(surface)", "mean_from_the_starting_surface": {"r²SCAN+rVV10": -2.86, "RPBE": -2.27, "rev-vdW-DF2": -2.72, "HSE06": -2.58}, "methods_on_its_sign": "they agree"}, {"reaction": "HBr(g) → Br(surface) + 1/2 H₂(g)", "mean_from_the_starting_surface": {"r²SCAN+rVV10": -1.17, "RPBE": -0.68, "rev-vdW-DF2": -1.04, "HSE06": -0.9}, "methods_on_its_sign": "they agree"}], "taking_off_an_atom": {"about": "The energy to take one atom of the surface into the gas, alone or with ligands from within 5 Å. PET-MAD-S ranked up to 12 unlike atoms that have enough within that reach, mostly with only their own and the nearest others, and DFT relaxed what the easiest of those left behind. That had no further search, so each value is an upper bound on its reaction's energy in this cell. A lone atom was taken from a modified site. Bonds and moves are net changes, since a like atom can drop into the hole. Only these products were tried.", "from_this_surface": [{"leaves_as": "GeBr₂(g)", "its_unpaired_electrons_in_r²SCAN+rVV10": 0, "energy_eV": {"r²SCAN+rVV10": 0.98, "RPBE": -0.65, "rev-vdW-DF2": 0.52, "HSE06": 0.34}, "methods_on_the_sign": "they disagree, though the two with dispersion agree", "bonds_cut": {"Ge–Ge": 3, "Ge–Br": 3}, "net_bonds_gained_by_the_rest": {"Ge–Ge": 1, "Ge–Br": 1}, "its_ligands": "It had 1 of its 2 ligands, but by the net change it left 1 of those behind, and took 2 from other atoms.", "atoms_tried": 11, "largest_move_of_the_rest_Å": 2.56}, {"leaves_as": "GeBr₄(g)", "its_unpaired_electrons_in_r²SCAN+rVV10": 0, "energy_eV": {"r²SCAN+rVV10": 2.95, "RPBE": 0.64, "rev-vdW-DF2": 2.46, "HSE06": 1.88}, "methods_on_the_sign": "they agree", "bonds_cut": {"Ge–Ge": 2, "Ge–Br": 2}, "net_bonds_gained_by_the_rest": {"Ge–Ge": 2}, "its_ligands": "It had 2 of its 4 ligands, and took 2 from other atoms.", "atoms_tried": 11, "largest_move_of_the_rest_Å": 1.75, "with_the_rest_in_its_lowest_known_form": {"about": "Another calculation reached a lower structure of the remaining atoms, from another starting surface on the same held atoms. Getting there from this one may take several hops, which weren't calculated.", "energy_eV": {"r²SCAN+rVV10": 2.08, "RPBE": -0.26, "rev-vdW-DF2": 1.64, "HSE06": 0.98}}}], "from_the_starting_surface": [{"leaves_as": "Ge(g)", "its_unpaired_electrons_in_r²SCAN+rVV10": 2, "energy_eV": {"r²SCAN+rVV10": 5.17, "RPBE": 4.04, "rev-vdW-DF2": 4.58, "HSE06": 4.93}, "methods_on_the_sign": "they agree", "bonds_cut": {"Ge–Ge": 3}, "atoms_tried": 4, "largest_move_of_the_rest_Å": 0.74}]}, "the_modified_layer": {"about": "All in r²SCAN+rVV10, as means over each group. For the surface's own atoms, two numbers are the values before and after the modification. Bonds are judged by distance. A back bond joins two of the starting surface's atoms, other than H and terminal groups, and counts as broken once it's 25% longer or another atom has gone into it. ICOHP (more negative for a stronger covalent bond, and not a bond energy) and the bond order ICOBI come from our DFT code's own, still provisional projection, and compare only between bonds of the same elements. Bader's charges are left out where their basins are in doubt. Löwdin's depend on the projection, and show only trends.", "added_atoms": [{"atoms": "10 Br, bonded to 1 Ge", "height_over_those_Å": 1.69, "Bader_charge_e": -0.43, "Löwdin_charge_e": -0.14, "Br–Ge": {"length_Å": 2.318, "range_Å": [2.3, 2.37], "ICOHP_eV": -5.72, "ICOBI": 0.91}}], "lowest_and_highest_added_atom_over_the_starting_top_Å": [-0.61, 3.23], "mean_distance_to_the_nearest_like_added_atom_Å": {"Br": 3.5}, "the_surface's_atoms": [{"atoms": "8 Ge, bonded to 1 Br of the added atoms", "rise_Å": 0.09, "Bader_charge_e": [0.05, 0.41], "change_of_Löwdin_charge_e": 0.2, "back_bonds_an_atom": {"before": 3.1, "kept": 2.9, "broken": 0.2, "new": {"Ge": 0.1}}, "kept_back_bonds": {"to": "Ge", "length_Å": [2.503, 2.491], "ICOHP_eV": [-4.82, -4.85], "ICOBI": [0.893, 0.821]}}, {"atoms": "1 lifted Ge, bonded to 2 Br of the added atoms", "rise_Å": 2.4, "Bader_charge_e": [0.03, 0.82], "change_of_Löwdin_charge_e": 0.23, "back_bonds_an_atom": {"before": 3.0, "kept": 1.0, "broken": 2.0, "new": {"Ge": 1.0}}, "kept_back_bonds": {"to": "Ge", "length_Å": [2.532, 2.52], "ICOHP_eV": [-4.64, -4.64], "ICOBI": [0.93, 0.757]}}], "broken_back_bonds_in_the_cell": 3}, "levels_eV": {"about": "The edges are the highest filled and lowest empty levels on the mesh, from the vacuum over the top face. The whole slab's are often states of its untreated back, so the upper half's take only levels with a third or more of their weight above about the starting slab's middle, and can jump by 1 eV or more as a level crosses that share. They are a thin slab's, which may be surface states, and aren't the bulk's ionisation energy or electron affinity.", "edges": {"r²SCAN+rVV10": {"before": {"whole_slab": [-4.97, -4.65], "upper_half": [-4.97, -4.65]}, "after": {"whole_slab": [-6.17, -5.14], "upper_half": [-6.17, -5.14]}}, "HSE06": {"before": {"whole_slab": [-5.07, -4.41], "upper_half": [-5.07, -4.41]}, "after": {"whole_slab": [-6.4, -5.01], "upper_half": [-6.4, -5.01]}}}, "rise_of_the_vacuum_level_over_the_held_atoms'_potential": {"r²SCAN+rVV10": 1.1, "RPBE": 1.12, "rev-vdW-DF2": 1.13, "HSE06": 1.21}}, "other_structures": {"others_that_r²SCAN+rVV10_relaxed_to_within_0.01_to_0.2_eV_a_cell": 6, "some_with_other_sites_or_bonds (which needn't be the next lowest)": [{"r²SCAN+rVV10_energy_above_this_one_eV_a_cell": 1.33, "added_atoms": "10 Br bonded to 1 Ge. Broken bonds of the surface's own: 0."}]}, "structure": {"about": "Relaxed in r²SCAN+rVV10, in Cartesian Å, and without its 48 deepest atoms.", "cell": [[11.313, 0.0, 0.0], [0.0, 11.313, 0.0], [0.0, 0.0, 29.0]], "added": ["Br 7.58 7.04 14.90", "Br 11.11 6.57 14.43", "Br 8.17 2.87 13.80", "Br 2.63 8.94 13.67", "Br 5.20 0.62 13.63", "Br 11.06 0.14 13.35", "Br 2.52 3.16 13.23", "Br 4.63 6.39 12.84", "Br 7.35 9.85 12.49", "Br 0.26 5.69 11.07"], "others": ["Ge 9.14 6.63 13.24", "Ge 8.29 4.52 12.20", "Ge 8.71 8.30 11.41", "Ge 2.39 9.21 11.39", "Ge 6.06 5.37 11.32", "Ge 5.24 0.88 11.31", "Ge 0.52 10.89 11.25", "Ge 3.31 2.49 11.16", "Ge 4.31 10.15 10.11", "Ge 9.09 3.62 10.03", "Ge 10.03 9.82 10.00", "Ge 1.62 7.28 9.97", "Ge 1.47 1.41 9.97", "Ge 7.13 7.08 9.96", "Ge 7.27 1.72 9.93", "Ge 4.42 4.23 9.90", "Ge 11.17 2.82 8.78", "Ge 5.65 8.57 8.70", "Ge 8.49 11.28 8.68", "Ge 2.94 5.71 8.63", "Ge 8.42 5.54 8.56", "Ge 2.84 0.01 8.49", "Ge 0.03 8.43 8.49", "Ge 5.70 2.81 8.39"]}, "run_times": ["r²SCAN+rVV10 relaxation of the starting surface in our DFT code, with other functionals' single points (72 atoms): 644 s on 16 vCPUs (AMD EPYC).", "r²SCAN+rVV10 relaxations of a gas in our DFT code, with other functionals' single points, 7 runs (1 to 5 atoms): 29 to 625 s each on 8 vCPUs (AMD EPYC).", "r²SCAN+rVV10 relaxations with the treatment undone, in our DFT code (72 atoms): 275 s on 16 vCPUs (Intel Xeon Platinum 8488C).", "r²SCAN+rVV10 relaxations of the surfaces that products leave behind, in our DFT code, with other functionals' single points, 2 runs (71 to 77 atoms): 2,861 to 3,546 s each on 16 vCPUs (AMD EPYC).", "HSE06 single points in our DFT code, from r²SCAN+rVV10's states (71 atoms): 132 s on one H200.", "basin hopping on the learned potentials PET-MAD-XS and PET-MAD-S (1.6), 2 runs (82 atoms): 1,167 to 1,525 s each on 16 vCPUs (AMD EPYC, Intel Xeon).", "random changes to structures, with no calculation: 7 s on 4 vCPUs (AMD EPYC).", "relaxations with a learned potential, and not DFT, 4 runs (82 atoms): 1 to 29 s each on one shared H100.", "r²SCAN+rVV10 relaxations of a coverage's candidates in our DFT code, with other functionals' single points (82 atoms): 5,821 s on 16 vCPUs (AMD EPYC).", "HSE06 single points in our DFT code, from r²SCAN+rVV10's states (79 atoms): 9,924 s on 32 vCPUs (Intel Xeon)."]}